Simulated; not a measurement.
{"material": "amorphous SiO₂/largely crystalline HfO₂ with an oxide layer of 75% Al and 25% Sr", "family": "dipole layers between amorphous silica and largely crystalline hafnia", "design": {"dopant": "Al", "codopant": "Sr", "share": 25}, "added_cations_1e14_per_cm2": {"Al": 5.44, "Sr": 1.81}, "method": "Learned potentials made this structure. NEP89 quenched the two films, and PET-MAD relaxed them, and then, with every mass set to 25 u, melted the middle of the stack at 5000 K, held it at 3200 K for 4.5 ps, cooled it to 1400 K in 9 ps and then to 100 K, and relaxed it. r²SCAN at 500 eV (PAW, Γ point, dipole correction) then relaxed it for up to 12 steps, towards 0.12 eV/Å. Atoms tagged 0 stayed where the potentials put them, and those tagged 2 moved as one body. The undoped stacks' and crystalline oxides' values were calculated beforehand in the DFT code, with the same PAW files. A threshold shift is the vacuum step of a blank, which is the same stack with a layer of HfO₂, less this stack's.", "check_against_measurements": "This method missed its check: for six elements, differences between mean shifts were 0.32 V off, where 0.25 was allowed and predicting no change gives 0.44. That supports a large change's direction, and not its size. The other quantities are unchecked. Measured with Al alone, in other stacks: +40 mV for each 10¹⁴/cm² (Suarez-Segovia et al., IEEE Electron Device Letters), and +0.12 V for 0.56 nm of its oxide (Zheng et al., IEEE Transactions on Electron Devices, 2022). Measured with Sr alone, in other stacks: the most negative of five caps of unknown dose (Kirsch et al., Applied Physics Letters, 2008), whose shifts were 0.25 to 0.6 V in size (Sivasubramani et al., VLSI Symposium 2007).", "limits": "There is no silicon channel, gate metal or fixed charge, and the layer was put at the interface by hand. The potentials have no explicit long-range electrostatics. PET-MAD's energies favour large dipoles more than r²SCAN's do, so it probably exaggerates differences between layers. The slab's free faces can set its gap. The melt's height is fixed by an assumed volume for each oxide, which the added thickness mostly repeats.", "note": "This is one small glass. Its step scatters from glass to glass by 0.6 to 1.2 V, depending on the layer, so only the mean of many is a prediction. A state's shares are as the DFT code divides it among the atoms, and another division would give other shares.", "zero_of_the_shifts": "The blank only adds HfO₂ to HfO₂, which should shift nothing, yet its vacuum step lies 0.26 ± 0.05 V from that of the stack with no layer, for an unknown cause. So the zero of these shifts is unsure by about that much, and those from the blank were mostly more negative than the measured ones. This layer's mean shift is negative from the blank and positive from the stack with no layer, so the calculation doesn't show which way it moves a threshold.", "threshold_shift_of_all_cells_V": {"mean": -0.218, "standard_error": 0.081, "cells": 128, "mean_from_the_stack_with_no_layer": 0.046}, "r2SCAN": {"vacuum_step_hafnia_less_silica_eV": -1.526, "slab_gap_eV": 4.251, "highest_filled_state_shares": {"O": 0.95, "Si": 0.04, "Hf": 0.0, "Sr": 0.0, "Al": 0.01}, "lowest_empty_state_shares": {"O": 0.4, "Si": 0.0, "Hf": 0.6, "Sr": 0.0, "Al": 0.0}, "threshold_shift_V": -0.315, "largest_force_left_eV_per_angstrom": 0.113, "dopants": {"Al": {"effective_coordination_number": 4.05, "oxygen_bond_angstrom": 1.783, "share_of_its_oxygens_on_Si": 0.46, "share_of_its_oxygens_on_Hf": 0.58}, "Sr": {"effective_coordination_number": 5.41, "oxygen_bond_angstrom": 2.53, "share_of_its_oxygens_on_Si": 0.7, "share_of_its_oxygens_on_Hf": 0.4}}, "Si_O_Si_bridges": 39, "oxygens_on_one_Si": 18, "O_O_bonds": 0}, "structure_from_the_learned_potentials": {"cell_angstrom": [10.5, 10.5, 29.0], "elements": "O Si O Si O O Si Si O Si O Si O O O O Si O O O O Si Si O O O Si O O O O O Si O O O O Si O O O O Si O O Si Si Si O O O Si O O Si O O O O O O Si Si O O O O O Si Si Si Si O Hf O O Hf O O O Hf Hf O O O Hf O Hf O Hf O O Hf O O O O Hf O O O O O Hf Hf O O Hf Hf O O Hf Hf O Hf O O Hf O O O O O O O O Hf O Hf O Hf O O O O O O Hf O O O Hf Hf Hf Sr Al Al O O O Sr O Al O O Al O Al Al O O O O", "tags": "0011100001111100010101111001100101010111011010111111001101100000000000111122222221121211112122221211111121212222222221211112222111221212111121111111111111111111111", "positions_angstrom": [[10.264, 2.8, 5.605], [2.263, 7.018, 7.15], [2.697, 2.116, 10.488], [8.079, 0.023, 13.716], [2.164, 5.112, 13.218], [3.798, 2.827, 8.394], [10.419, 5.594, 7.645], [8.931, 3.667, 6.114], [3.517, 6.931, 6.146], [5.186, 7.394, 13.517], [5.599, 2.88, 10.319], [4.016, 3.036, 10.028], [6.66, 7.534, 12.754], [4.178, 8.679, 10.0], [2.628, 7.058, 8.73], [5.298, 7.05, 7.97], [6.586, 6.3, 8.563], [6.452, 0.078, 13.605], [7.691, 7.498, 8.628], [8.637, 7.217, 11.046], [1.378, 5.684, 6.966], [1.461, 1.676, 11.418], [3.092, 0.164, 16.5], [8.675, 2.734, 9.91], [0.443, 0.541, 10.871], [4.754, 1.205, 6.453], [3.985, 2.627, 6.79], [6.741, 9.1, 10.62], [2.218, 0.957, 12.679], [5.816, 10.239, 8.424], [1.142, 0.468, 6.235], [4.23, 8.684, 13.214], [9.658, 3.0, 8.675], [2.16, 2.939, 14.851], [2.437, 2.69, 6.242], [4.486, 2.101, 14.015], [10.167, 6.987, 8.422], [7.631, 8.366, 11.736], [3.617, 4.383, 10.916], [4.288, 4.085, 16.036], [7.506, 3.908, 5.328], [1.524, 8.648, 10.749], [5.395, 9.778, 10.003], [3.308, 9.922, 7.545], [0.328, 2.752, 11.883], [5.055, 7.336, 6.383], [0.468, 9.692, 10.063], [9.044, 7.614, 9.457], [6.736, 5.427, 9.958], [8.759, 1.386, 13.13], [9.492, 9.126, 9.798], [3.316, 5.407, 12.126], [1.452, 8.335, 6.642], [1.031, 9.946, 8.642], [2.838, 7.808, 10.143], [4.886, 0.324, 11.142], [5.306, 8.948, 6.16], [2.83, 6.768, 11.364], [8.555, 9.334, 12.643], [5.923, 6.235, 5.518], [10.247, 4.506, 8.827], [1.723, 9.815, 7.22], [6.281, 4.722, 6.089], [6.855, 5.044, 7.578], [4.933, 3.802, 6.161], [8.547, 2.899, 7.497], [9.44, 5.187, 6.424], [0.447, 2.175, 8.09], [0.943, 2.064, 6.521], [4.836, 10.209, 7.118], [3.764, 2.77, 15.299], [9.346, 2.836, 12.678], [4.313, 7.844, 19.422], [9.973, 6.796, 16.158], [0.758, 6.405, 23.609], [0.753, 8.846, 23.67], [9.507, 2.459, 23.248], [2.504, 6.454, 21.65], [4.253, 6.404, 23.607], [2.505, 1.206, 21.666], [2.504, 7.7, 23.239], [4.43, 4.212, 18.042], [0.249, 0.917, 15.006], [9.504, 9.179, 21.857], [5.429, 7.207, 15.08], [6.006, 2.458, 23.248], [4.156, 0.007, 19.891], [5.802, 1.621, 19.574], [10.465, 6.307, 14.211], [2.63, 6.634, 19.598], [6.001, 6.458, 21.65], [9.736, 5.912, 18.041], [0.757, 5.041, 22.132], [2.504, 3.924, 21.851], [7.755, 8.847, 23.672], [0.755, 3.603, 23.667], [7.87, 7.848, 19.767], [9.504, 7.702, 23.241], [8.032, 10.468, 20.105], [8.017, 6.58, 15.809], [1.123, 7.887, 19.419], [6.21, 3.203, 18.266], [2.56, 5.2, 18.153], [9.821, 7.104, 19.597], [4.255, 10.293, 22.148], [0.659, 0.184, 20.07], [9.507, 6.454, 21.653], [0.572, 4.356, 18.166], [7.756, 10.294, 22.151], [6.006, 3.929, 21.853], [7.756, 1.161, 23.625], [2.505, 2.456, 23.248], [0.755, 10.293, 22.149], [9.508, 3.924, 21.849], [7.758, 5.041, 22.13], [0.758, 1.159, 23.625], [4.253, 8.845, 23.669], [9.533, 1.542, 19.564], [4.256, 1.159, 23.624], [1.772, 0.34, 17.479], [4.441, 5.309, 19.964], [9.283, 3.333, 18.342], [7.695, 2.422, 20.069], [6.006, 9.183, 21.861], [7.758, 3.604, 23.663], [6.005, 1.21, 21.666], [6.004, 7.701, 23.239], [5.816, 5.75, 17.709], [7.854, 9.455, 18.435], [3.902, 9.437, 17.072], [4.254, 5.04, 22.132], [2.504, 9.179, 21.858], [7.587, 5.24, 19.94], [9.506, 1.205, 21.667], [6.295, 8.183, 17.79], [7.753, 6.406, 23.603], [2.823, 10.488, 14.894], [2.32, 1.1, 19.432], [0.726, 5.38, 20.013], [3.815, 1.646, 16.541], [4.254, 3.602, 23.664], [10.217, 10.131, 16.323], [4.575, 0.278, 13.108], [6.118, 6.703, 19.515], [8.251, 5.68, 13.436], [4.816, 9.331, 18.516], [6.405, 6.923, 16.462], [4.632, 5.962, 12.929], [8.519, 10.041, 15.203], [9.861, 3.75, 13.924], [1.625, 8.007, 13.498], [8.069, 3.711, 12.073], [1.72, 1.307, 14.314], [3.947, 2.534, 19.239], [1.007, 2.591, 19.162], [7.721, 3.794, 18.968], [9.417, 8.405, 17.671], [0.852, 4.635, 14.397], [7.195, 3.688, 10.438], [6.108, 0.125, 18.305], [0.629, 4.929, 16.192], [9.17, 0.52, 17.873], [0.584, 8.442, 15.677]]}, "structure_after_r2SCAN": {"cell_angstrom": [10.5, 10.5, 29.0], "elements": "O Si O Si O O Si Si O Si O Si O O O O Si O O O O Si Si O O O Si O O O O O Si O O O O Si O O O O Si O O Si Si Si O O O Si O O Si O O O O O O Si Si O O O O O Si Si Si Si O Hf O O Hf O O O Hf Hf O O O Hf O Hf O Hf O O Hf O O O O Hf O O O O O Hf Hf O O Hf Hf O O Hf Hf O Hf O O Hf O O O O O O O O Hf O Hf O Hf O O O O O O Hf O O O Hf Hf Hf Sr Al Al O O O Sr O Al O O Al O Al Al O O O O", "tags": "0011100001111100010101111001100101010111011010111111001101100000000000111122222221121211112122221211111121212222222221211112222111221212111121111111111111111111111", "positions_angstrom": [[10.264, 2.8, 5.605], [2.263, 7.018, 7.15], [2.763, 2.195, 10.486], [8.276, 0.04, 13.721], [2.332, 5.016, 13.09], [3.798, 2.827, 8.394], [10.419, 5.594, 7.645], [8.931, 3.667, 6.114], [3.517, 6.931, 6.146], [5.333, 7.419, 13.466], [5.667, 2.881, 10.302], [4.09, 3.07, 9.999], [6.805, 7.576, 12.728], [4.21, 8.721, 9.991], [2.628, 7.058, 8.73], [5.298, 7.05, 7.97], [6.586, 6.3, 8.563], [6.646, 0.045, 13.658], [7.691, 7.498, 8.628], [8.711, 7.239, 11.023], [1.378, 5.684, 6.966], [1.552, 1.689, 11.401], [3.493, 0.235, 16.361], [8.692, 2.713, 9.91], [0.523, 0.546, 10.883], [4.754, 1.205, 6.453], [3.985, 2.627, 6.79], [6.803, 9.117, 10.605], [2.382, 0.964, 12.607], [5.816, 10.239, 8.424], [1.142, 0.468, 6.235], [4.393, 8.712, 13.162], [9.658, 3.0, 8.675], [2.52, 2.953, 14.888], [2.437, 2.69, 6.242], [4.782, 2.183, 13.87], [10.167, 6.987, 8.422], [7.74, 8.425, 11.706], [3.748, 4.481, 10.784], [4.71, 4.136, 15.909], [7.506, 3.908, 5.328], [1.549, 8.65, 10.722], [5.451, 9.795, 9.998], [3.308, 9.922, 7.545], [0.424, 2.766, 11.864], [5.055, 7.336, 6.383], [0.482, 9.704, 10.064], [9.057, 7.636, 9.432], [6.772, 5.429, 9.958], [8.878, 1.446, 13.161], [9.501, 9.155, 9.781], [3.457, 5.442, 12.039], [1.452, 8.335, 6.642], [1.031, 9.946, 8.642], [2.88, 7.836, 10.114], [4.999, 0.361, 11.128], [5.306, 8.948, 6.16], [2.919, 6.82, 11.349], [8.702, 9.384, 12.589], [5.923, 6.235, 5.518], [10.247, 4.506, 8.827], [1.723, 9.815, 7.22], [6.281, 4.722, 6.089], [6.855, 5.044, 7.578], [4.933, 3.802, 6.161], [8.547, 2.899, 7.497], [9.44, 5.187, 6.424], [0.447, 2.175, 8.09], [0.943, 2.064, 6.521], [4.836, 10.209, 7.118], [4.134, 2.824, 15.21], [9.465, 2.883, 12.68], [4.776, 8.026, 19.268], [10.294, 6.955, 15.979], [1.241, 6.608, 23.397], [1.236, 9.049, 23.458], [9.99, 2.662, 23.036], [2.987, 6.657, 21.438], [4.736, 6.606, 23.395], [2.988, 1.409, 21.454], [2.987, 7.903, 23.027], [4.882, 4.381, 17.89], [0.512, 1.01, 14.817], [9.987, 9.382, 21.645], [5.632, 7.228, 15.018], [6.49, 2.661, 23.036], [4.628, 0.184, 19.678], [6.309, 1.792, 19.36], [10.675, 6.45, 14.009], [3.084, 6.832, 19.384], [6.484, 6.661, 21.437], [10.156, 6.071, 17.859], [1.24, 5.244, 21.92], [2.988, 4.127, 21.639], [8.238, 9.05, 23.46], [1.238, 3.806, 23.454], [8.308, 8.052, 19.59], [9.988, 7.905, 23.028], [8.458, 10.678, 19.891], [8.336, 6.762, 15.65], [1.57, 8.074, 19.223], [6.686, 3.374, 18.068], [3.02, 5.396, 17.94], [10.265, 7.291, 19.39], [4.738, 10.496, 21.936], [1.139, 0.394, 19.871], [9.99, 6.657, 21.441], [1.04, 4.551, 17.958], [8.239, 10.497, 21.938], [6.489, 4.132, 21.641], [8.239, 1.364, 23.413], [2.988, 2.659, 23.036], [1.238, 10.496, 21.937], [9.992, 4.127, 21.637], [8.241, 5.244, 21.918], [1.241, 1.362, 23.413], [4.736, 9.048, 23.456], [10.009, 1.735, 19.352], [4.739, 1.362, 23.412], [2.163, 0.449, 17.297], [4.891, 5.496, 19.779], [9.763, 3.51, 18.153], [8.181, 2.625, 19.869], [6.489, 9.386, 21.649], [8.242, 3.806, 23.451], [6.488, 1.413, 21.454], [6.487, 7.904, 23.027], [6.259, 5.902, 17.552], [8.279, 9.636, 18.236], [4.303, 9.502, 16.911], [4.738, 5.243, 21.919], [2.987, 9.382, 21.645], [8.066, 5.426, 19.729], [9.989, 1.408, 21.455], [6.712, 8.352, 17.614], [8.236, 6.609, 23.391], [3.161, 10.583, 14.769], [2.802, 1.293, 19.237], [1.198, 5.568, 19.8], [4.288, 1.671, 16.424], [4.737, 3.805, 23.452], [10.62, 10.244, 16.182], [4.795, 0.311, 13.098], [6.581, 6.885, 19.336], [8.429, 5.764, 13.332], [5.264, 9.493, 18.329], [6.744, 7.092, 16.308], [4.76, 6.007, 12.859], [8.823, 10.054, 15.173], [10.02, 3.849, 13.88], [1.819, 8.214, 13.307], [8.18, 3.742, 12.069], [2.026, 1.411, 14.242], [4.441, 2.717, 19.085], [1.508, 2.773, 18.903], [8.195, 3.981, 18.755], [9.845, 8.55, 17.515], [0.997, 4.803, 14.223], [7.249, 3.697, 10.454], [6.547, 0.294, 18.076], [0.993, 5.127, 15.988], [9.619, 0.684, 17.698], [0.961, 8.552, 15.514]]}, "run_times": ["melt and quench of 2 cells with the learned potential PET-MAD, 64 runs (163 atoms): 3,071 to 5,896 s each on 4 vCPUs (AMD EPYC, Intel Xeon).", "r²SCAN relaxation, 128 runs (163 atoms): 116 to 960 s each on 16 vCPUs (AMD EPYC, Intel Xeon).", "HSE06 single point, 4 runs (163 atoms): 497 to 855 s each on 16 vCPUs (AMD EPYC, Intel Xeon)."]}